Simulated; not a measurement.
{"formula": "La5AgPb3", "space_group": "P6_3/mcm", "property": "electron–phonon coupling and superconductivity", "method": {"name": "An attempt at harmonic phonons and their coupling to the electrons by linear response in r²SCAN, without spin–orbit coupling", "program": "dft", "known_error": "In our tests, several metals that have been made had an imaginary phonon in PBEsol, and of the 48 that didn't, three had one in r²SCAN."}, "notes": ["The run wasn't on the structure given, but on the one to which it relaxes again in r²SCAN without moments.", "The remaining notes are on the crystal's structure and ground state.", "r²SCAN can give a metal moments that are too large, or that the real one lacks, and can choose the wrong order."], "values": {"electron_phonon_coupling_lambda": null, "superconducting_temperature_K": null}, "structure": {"cell": {"a": 9.856, "c": 6.973}, "sites": [["La", "4d", "1/3", "2/3", 0], ["La", "6g", 0.2739, 0, 0.25], ["Ag", "2b", 0, 0, 0], ["Pb", "6g", 0.6232, 0, 0.25]], "relaxed_in": "r²SCAN", "starting_structure": "a calculated one from the Materials Project"}, "ground_state": {"method": "r²SCAN", "program": "dft", "energy_above_hull_meV_per_atom": 19, "magnetic_order": "ferromagnetic"}, "notes_on_the_results": {"notes": ["No value is given. The ground state has moments, which a run in PBEsol didn't keep, and this calculation is of the crystal without them.", "In r²SCAN it has an imaginary harmonic phonon, of 3.9i meV at Γ. The crystal may distort, or be held by its atoms' own motion, or the functional may be wrong. A mode this small can also come from too few k-points. In that phonon, Ag has 65% of the atoms' mean square displacement and La 32%. That displacement is 72% along c and 28% in the plane of a and b. Of the mean square motion between Ag and its nearest neighbours (La and Ag), 57% is along the bonds and the rest across them."]}, "run_times": {"this_property": ["r²SCAN single point, 2 runs (18 atoms): 28 s (36 k-points) and 54 s (175 k-points) on 4 vCPUs (Intel Xeon).", "r²SCAN relaxation (18 atoms, 96 k-points, 5 steps): 57 s on 16 vCPUs (Intel Xeon).", "r²SCAN DFPT electron–phonon coupling with its ground state, Boltzmann resistivity and Eliashberg equations, stopped early after an imaginary phonon (18 atoms, 4×4×4 k-mesh, 2×2×2 q-mesh): 5.4 min on 60 vCPUs (Intel Xeon).", "Together these used 5.7 vCPU-hours."]}}